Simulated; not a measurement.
{"formula": "Cu2HgGeTe3S", "space_group": "Cm", "property": "surface energy and work function", "of": {"face": "(0 0 1)", "terminations": ["half a plane of Cu, with 2 Te at 1.42 Å beneath it as cut", "half a plane of Cu, with Te at 1.09 Å beneath it as cut"]}, "method": {"name": "r²SCAN+rVV10 on a slab", "program": "dft", "known_error": "In our r²SCAN tests, work functions were 0.2 eV too low on average and up to 0.7 (37 faces of 16 crystals), and five elements' mean surface energies within 21% of measurement; compounds' are untested."}, "notes": ["The surface stress is rough: in our test on one face of a metal, it went from 0.8 to 1.9 N/m with the mesh and the thickness.", "The cut leaves half of one plane on each side, and a face that ends in a whole plane can have very different values.", "The cut breaks 8.4 Cu–Te (2.55 to 2.60 Å) and 2.8 Cu–S (2.26 Å) bonds per nm², for the two new faces together.", "The slab's two sides differ, so its energy and stress are their means, and any pair of numbers is in the order of the terminations.", "The slab is bare and stoichiometric. A learned potential (PET-OMat) chose its cut and starting positions, from which r²SCAN+rVV10 relaxed it, with its middle held. A reconstruction may have been missed, and no other thickness was tried.", "The values leave out spin–orbit coupling.", "The remaining notes are on the crystal's structure and ground state.", "r²SCAN+rVV10 puts Cu's and Ag's filled d levels too high, so such a compound's gap is typically 0.6 to 1.1 eV too narrow, and can close."], "caution": "Some of these results are doubtful; see the notes after them.", "structure": {"cell": {"a": 8.453, "b": 8.495, "c": 7.092, "beta": 125.67}, "sites": [["Cu", "4b", 0, 0.2237, 0], ["Hg", "2a", 0.4859, 0, 0.4676], ["Ge", "2a", 0.0084, 0, 0.462], ["Te", "2a", 0.6251, 0, 0.1884], ["Te", "4b", 0.1319, 0.2347, 0.7537], ["S", "2a", 0.0987, 0, 0.2137]], "relaxed_in": "r²SCAN+rVV10", "starting_structure": "a calculated one from the Open Quantum Materials Database", "slab": {"atoms": 24, "thickness_A": 17.3, "surface_cell": {"a": 5.99, "b": 5.99, "gamma": 90.3}}}, "values": {"mean_surface_energy_J_per_m2": 0.46, "work_function_eV": null, "mean_tensile_surface_stress_averaged_over_directions_N_per_m": 0.1, "outer_atoms_move_out_from_slab_middle_A": [{"Cu": -1.3}, {"Cu": -1.09}]}, "ground_state": {"method": "r²SCAN+rVV10", "program": "dft", "energy_above_hull_meV_per_atom": 36, "magnetic_order": "none"}, "notes_on_the_results": {"notes": ["The crystal has next to no gap, but the slab has one of 0.20 eV, and its Fermi level is taken at the middle of that. So its levels are unreliable, and aren't given as values.", "Relaxing moves Cu atoms by up to 1.3 Å, so the values are of a face that has rearranged, and may no longer end as it was cut."]}, "run_times": {"this_property": ["The learned potential PET-OMat, first guess at the structure, which DFT may not use (8 atoms): 10 s on 4 vCPUs (AMD EPYC).", "The learned potential PET-OMat, screening and relaxations of candidate slabs, 3 runs (at most 112 atoms): from 66 s (1 face) to 5.6 min (13 faces) on 16 vCPUs, summing to 8.3 min.", "r²SCAN+rVV10 relaxation in a fixed cell, 5 runs (cell with vacuum): from 66 s (24 atoms, 30 k-points, 6 steps) to 5.1 min (48 atoms, 24 k-points, 9 steps) on 16 vCPUs (AMD EPYC), summing to 13 min.", "r²SCAN+rVV10 single point, 10 runs: from 34 s (8 atoms, 1,200 k-points) to 3.1 min (48 atoms, 40 k-points, cell with vacuum) on 16 vCPUs (AMD EPYC), summing to 15 min.", "r²SCAN+rVV10 single point with band energies, 2 runs (cell with vacuum): 2.1 min (24 atoms, 100 k-points, bands at 38 k-points) and 4.7 min (48 atoms, 40 k-points, bands at 17 k-points) on 16 vCPUs (AMD EPYC).", "Together these used 12 vCPU-hours.", "These runs were for 5 cuts of its faces together."]}}